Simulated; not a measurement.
{"formula": "CoSc2SnO6", "space_group": "R3", "property": "Bader charges", "method": {"name": "r²SCAN+U (U = 2.3 eV on Co), with Bader's analysis of the density", "program": "our DFT code", "known_error": "In our tests on over 100 crystals, our DFT code's and VASP's mean charges of an element differed by 0.01 e in the median, and by about 0.3 e at most, in perchlorates, where our DFT code's match a calculation with all the electrons."}, "notes": ["A Bader charge is not an oxidation state: in a salt it's usually smaller, and in an alloy it also counts how the atoms share the space.", "Our own script averages the atoms' charges, and gives any maximum of the density on a bond between two like atoms of a non-metal or metalloid to those atoms.", "The values leave out spin–orbit coupling.", "The remaining notes are on the crystal's structure and ground state.", "In our tests on oxides, the gap in r²SCAN with a U missed measured ones by 0.5 eV on average, and was about as often too wide as too narrow.", "r²SCAN+U can choose the wrong magnetic order, or give one to a crystal that really has none."], "values": {"mean_charges_e": {"Co": 1.41, "Sc": 2.11, "Sn": 2.51, "O": -1.36}, "mean_basin_volumes_Å3": {"Co": 9.7, "Sc": 8.5, "Sn": 10.2, "O": 13.2}}, "structure": {"cell": {"a": 5.306, "c": 14.249}, "sites": [["Co", "3a", 0, 0, 0], ["Sc", "3a", 0, 0, 0.2145], ["Sc", "3a", 0, 0, 0.7143], ["Sn", "3a", 0, 0, 0.5064], ["O", "9b", 0.0072, 0.3091, 0.1094], ["O", "9b", 0.0387, 0.6692, 0.274]], "relaxed_in": "r²SCAN+U (U = 2.3 eV on Co)", "starting_structure": "a calculated one from the Alexandria database"}, "ground_state": {"method": "r²SCAN+U", "program": "our DFT code", "energy_above_hull_meV_per_atom": 44, "magnetic_order": "antiferromagnetic"}, "run_times": {"this_property": ["Our DFT code, r²SCAN+U single point with Bader charges (20 atoms, 196 k-points, spin-polarised): 38 s on 16 vCPUs (AMD EPYC)."]}}